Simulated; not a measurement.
{"material": "amorphous AlPrO₃ on GaN", "family": "amorphous insulators on GaN and silicon carbide", "design": {"channel": "GaN", "host": "Al", "guest": "Pr", "share": 0.5, "nitrogen": 0}, "what": "one cell of amorphous AlPrO₃", "formula": "Al21Pr21O63", "method": "Quenched from the melt with the learned potential PET-MAD, which also gave the vibrations, and relaxed with its cell in r²SCAN (our DFT code). The gap with vibrations is from one snapshot, so its difference from the gap at rest is noisy. A gap is at Γ. It passes over one filled level for every 20 anions, and up to as many empty ones that are spread over fewer than ten atoms. The optical permittivity is from r²SCAN in VASP.", "check_against_measurements": {"summary": "Barriers for holes were compared with 18 photoemission values from three groups, mostly of simple oxides on GaN. A change of insulator within one group's values was 0.63 eV off, against 1.03 eV for predicting no change, but among the metal oxides alone it was hardly better than predicting no change. Barriers for electrons failed the same check (1.6 eV off, no better than no change), and oxynitrides, the interface's own dipole and the other properties are unchecked.", "properties": {"barrier for holes": {"bar": "missed, with an error in a change of 0.63 eV, where 0.5 was allowed and predicting no change gives 1.03", "least_change_taken_as_resolved": "0.65 eV"}}, "failed": {"barrier for electrons": "an error in a change of 1.63 eV, against a bar of 0.50 and 1.60 for predicting no change"}}, "known_limit": "Against 12 measured cases on GaN and SiC, ten of this method's conduction edges were within about 0.8 eV, as often high as low. MgO's was about 3 eV too low, and that of an oxide of Al and Ti 1.5 eV too high. So a change in the barrier for electrons between insulators was no better than predicting none. Where our DFT code holds a lanthanide's 4f shell in the core, it uses pslibrary's PAW files with an added f projector. That projector was set by agreement with VASP, so a repeat in VASP isn't wholly independent.", "caveats": ["The learned potential treated Pr as La. DFT has Pr with its 4f shell in the core, so the edges leave out any 4f levels.", "By our own rule, a cell is partly crystallised if its cations' strongest Bragg peak is over half a perfect crystal's. Glassy ones have 0.15 to 0.4 of it, and some lie between.", "The hybrid's gaps of these glasses can miss those of real films by about 2 eV either way. Silica's is 9.9 eV against a measured 8.9 (Afanas'ev and Stesmans, 2000), and MgO's barriers on GaN are 2.3 eV for holes and 0.1 for electrons, against a measured 1.2 and 2.8 (Supardan and colleagues, 2019)."], "quench_ps": 13.8, "partly_crystallised": false, "density_g_cm3": 4.952, "optical_permittivity_zz": 3.407, "gap_ev": {"r2scan": 4.231, "hse06": 5.232, "dielectric_dependent_pbe0": 6.368, "dielectric_dependent_pbe0_with_vibrations": 6.182}, "cations": {"Al": {"anions_around": 4.143, "median_bond_angstrom": 1.772}, "Pr": {"anions_around": 6.905, "median_bond_angstrom": 2.488}}, "largest_force_left_ev_angstrom": 0.025, "structure_from_learned_potential": {"lattice_angstrom": [[11.559, 0.0, 0.0], [0.0, 11.559, 0.0], [0.0, 0.0, 11.559]], "sites_fractional": [["Al", 0.9998, 0.9641, 0.273], ["O", 0.1194, 0.9131, 0.8541], ["O", 0.8623, 0.0842, 0.5718], ["Al", 0.4476, 0.8186, 0.429], ["Pr", 0.6822, 0.3702, 0.1794], ["O", 0.5179, 0.8965, 0.5595], ["O", 0.0011, 0.9555, 0.4191], ["Pr", 0.8914, 0.5123, 0.3356], ["O", 0.8459, 0.729, 0.3157], ["O", 0.6859, 0.352, 0.4194], ["O", 0.0254, 0.9363, 0.6603], ["O", 0.8144, 0.849, 0.548], ["O", 0.4542, 0.9757, 0.3718], ["O", 0.5129, 0.5367, 0.501], ["Pr", 0.2014, 0.6544, 0.2927], ["Al", 0.6045, 0.6001, 0.3997], ["Pr", 0.2474, 0.9776, 0.3315], ["O", 0.0315, 0.1127, 0.2515], ["Al", 0.3238, 0.2384, 0.503], ["Pr", 0.6736, 0.8647, 0.9492], ["O", 0.1753, 0.7341, 0.699], ["Al", 0.3591, 0.2207, 0.2375], ["Al", 0.1399, 0.4297, 0.5461], ["Pr", 0.8836, 0.1511, 0.0948], ["O", 0.35, 0.088, 0.1659], ["O", 0.4981, 0.2589, 0.2826], ["O", 0.8838, 0.3176, 0.2706], ["Pr", 0.3145, 0.8241, 0.9284], ["O", 0.5409, 0.3616, 0.0291], ["O", 0.5617, 0.7457, 0.7792], ["O", 0.6229, 0.5419, 0.2599], ["O", 0.3567, 0.1154, 0.8618], ["Al", 0.2789, 0.8002, 0.6141], ["Al", 0.0551, 0.8183, 0.7479], ["O", 0.3407, 0.7965, 0.3112], ["Pr", 0.6793, 0.4518, 0.6169], ["O", 0.5664, 0.2332, 0.8164], ["O", 0.7828, 0.2894, 0.6662], ["O", 0.2628, 0.3733, 0.897], ["Pr", 0.7426, 0.1045, 0.7233], ["Al", 0.3685, 0.5593, 0.5416], ["O", 0.7181, 0.157, 0.2245], ["Al", 0.9925, 0.4474, 0.0816], ["Al", 0.494, 0.0379, 0.5049], ["Pr", 0.3815, 0.334, 0.7424], ["Pr", 0.9349, 0.3325, 0.7953], ["O", 0.6052, 0.1384, 0.4814], ["Al", 0.555, 0.275, 0.4247], ["O", 0.1684, 0.7071, 0.9903], ["O", 0.3686, 0.7149, 0.5287], ["Pr", 0.8153, 0.5828, 0.9336], ["Pr", 0.1778, 0.5679, 0.8339], ["Al", 0.9881, 0.0425, 0.8656], ["Al", 0.8313, 0.7254, 0.4701], ["O", 0.0681, 0.5036, 0.2055], ["O", 0.3558, 0.8729, 0.7287], ["O", 0.3754, 0.1113, 0.5717], ["O", 0.029, 0.3938, 0.4476], ["O", 0.7363, 0.6008, 0.4772], ["O", 0.2406, 0.516, 0.4631], ["O", 0.8353, 0.5205, 0.721], ["O", 0.4485, 0.3215, 0.522], ["O", 0.9534, 0.6434, 0.5184], ["O", 0.9717, 0.696, 0.7809], ["O", 0.3835, 0.6225, 0.9113], ["O", 0.0052, 0.4902, 0.9348], ["O", 0.5627, 0.4746, 0.8077], ["O", 0.0669, 0.4852, 0.6716], ["Pr", 0.2121, 0.0458, 0.6902], ["O", 0.3328, 0.5117, 0.682], ["O", 0.8499, 0.4931, 0.1199], ["Pr", 0.3677, 0.4589, 0.0522], ["Pr", 0.5115, 0.709, 0.1702], ["O", 0.2738, 0.3112, 0.153], ["O", 0.7629, 0.375, 0.9267], ["Pr", 0.8127, 0.1869, 0.4094], ["O", 0.346, 0.5872, 0.1955], ["O", 0.5667, 0.9871, 0.7813], ["O", 0.6012, 0.0645, 0.9925], ["O", 0.6197, 0.6458, 0.98], ["O", 0.109, 0.8676, 0.2202], ["O", 0.2747, 0.2027, 0.3655], ["O", 0.8366, 0.7481, 0.0586], ["Al", 0.527, 0.62, 0.8603], ["Al", 0.9552, 0.5954, 0.6624], ["O", 0.6614, 0.8583, 0.166], ["O", 0.4709, 0.8567, 0.035], ["Pr", 0.0969, 0.3002, 0.2807], ["O", 0.0906, 0.1525, 0.8088], ["Al", 0.5077, 0.867, 0.707], ["O", 0.561, 0.7405, 0.3688], ["Al", 0.6173, 0.3556, 0.8977], ["Al", 0.8015, 0.8101, 0.1962], ["Pr", 0.0173, 0.838, 0.0281], ["Al", 0.509, 0.0993, 0.8756], ["O", 0.2407, 0.9147, 0.5249], ["O", 0.0298, 0.2981, 0.0708], ["O", 0.2165, 0.2977, 0.5917], ["O", 0.8764, 0.9304, 0.8784], ["Al", 0.9261, 0.9487, 0.5472], ["O", 0.0394, 0.051, 0.0142], ["O", 0.8808, 0.9413, 0.1842], ["Pr", 0.5574, 0.0365, 0.187], ["Pr", 0.1992, 0.1839, 0.9924], ["O", 0.8731, 0.1551, 0.869]]}, "structure_after_r2scan": {"lattice_angstrom": [[11.646, 0.131, -0.05], [0.131, 11.558, 0.144], [-0.05, 0.144, 11.298]], "sites_fractional": [["Al", 0.9929, 0.9537, 0.2951], ["O", 0.1188, 0.9222, 0.845], ["O", 0.8082, 0.0492, 0.6109], ["Al", 0.4532, 0.8178, 0.4254], ["Pr", 0.6874, 0.3678, 0.1943], ["O", 0.5211, 0.8928, 0.5535], ["O", 0.9101, 0.9833, 0.4167], ["Pr", 0.9089, 0.4993, 0.351], ["O", 0.8397, 0.7246, 0.3095], ["O", 0.6811, 0.3522, 0.4208], ["O", 0.0233, 0.9292, 0.6349], ["O", 0.8078, 0.8106, 0.5696], ["O", 0.4579, 0.9756, 0.3616], ["O", 0.5139, 0.536, 0.515], ["Pr", 0.1978, 0.6562, 0.2743], ["Al", 0.6008, 0.5883, 0.4005], ["Pr", 0.2538, 0.9765, 0.3092], ["O", 0.0647, 0.0886, 0.2724], ["Al", 0.3308, 0.2312, 0.5049], ["Pr", 0.6535, 0.8593, 0.9477], ["O", 0.1835, 0.7408, 0.7028], ["Al", 0.3633, 0.2241, 0.2354], ["Al", 0.1658, 0.4436, 0.5582], ["Pr", 0.9055, 0.1509, 0.1226], ["O", 0.3537, 0.1001, 0.1508], ["O", 0.5011, 0.2614, 0.2754], ["O", 0.8999, 0.2995, 0.2961], ["Pr", 0.3069, 0.8148, 0.9181], ["O", 0.5581, 0.3571, 0.0333], ["O", 0.5543, 0.7499, 0.7797], ["O", 0.5935, 0.534, 0.2569], ["O", 0.3537, 0.1296, 0.8503], ["Al", 0.2769, 0.8105, 0.6069], ["Al", 0.0581, 0.8241, 0.7403], ["O", 0.35, 0.7937, 0.3034], ["Pr", 0.686, 0.445, 0.624], ["O", 0.5641, 0.2371, 0.8117], ["O", 0.8056, 0.2807, 0.6477], ["O", 0.2667, 0.38, 0.9008], ["Pr", 0.7489, 0.1147, 0.7792], ["Al", 0.3671, 0.5664, 0.5347], ["O", 0.7252, 0.1602, 0.2235], ["Al", 0.9956, 0.4414, 0.0865], ["Al", 0.4971, 0.0349, 0.499], ["Pr", 0.3804, 0.333, 0.7405], ["Pr", 0.9448, 0.3396, 0.787], ["O", 0.6017, 0.1359, 0.4676], ["Al", 0.5533, 0.277, 0.4221], ["O", 0.157, 0.7123, 0.9962], ["O", 0.3709, 0.7212, 0.5314], ["Pr", 0.8149, 0.58, 0.9315], ["Pr", 0.1728, 0.5686, 0.839], ["Al", 0.0001, 0.0611, 0.8783], ["Al", 0.8235, 0.7105, 0.4646], ["O", 0.0643, 0.5028, 0.2112], ["O", 0.3527, 0.8857, 0.7225], ["O", 0.3836, 0.1049, 0.5766], ["O", 0.0544, 0.4006, 0.4578], ["O", 0.7386, 0.581, 0.4688], ["O", 0.2479, 0.5278, 0.4432], ["O", 0.8376, 0.5307, 0.7175], ["O", 0.4478, 0.3196, 0.5206], ["O", 0.9547, 0.6345, 0.5078], ["O", 0.9788, 0.7008, 0.7794], ["O", 0.3748, 0.6201, 0.8959], ["O", 0.0046, 0.4854, 0.9362], ["O", 0.544, 0.4735, 0.8001], ["O", 0.0683, 0.4898, 0.6765], ["Pr", 0.2096, 0.0525, 0.6834], ["O", 0.2975, 0.5024, 0.6593], ["O", 0.8479, 0.4728, 0.117], ["Pr", 0.3843, 0.4561, 0.0517], ["Pr", 0.5072, 0.7133, 0.1746], ["O", 0.2767, 0.3231, 0.1578], ["O", 0.7578, 0.3841, 0.8825], ["Pr", 0.8045, 0.1747, 0.446], ["O", 0.3431, 0.6042, 0.1619], ["O", 0.566, 0.9905, 0.7768], ["O", 0.5998, 0.0655, 0.9841], ["O", 0.6143, 0.636, 0.9776], ["O", 0.0993, 0.848, 0.2552], ["O", 0.2839, 0.1942, 0.3655], ["O", 0.8307, 0.754, 0.0461], ["Al", 0.5204, 0.62, 0.855], ["Al", 0.9571, 0.6021, 0.66], ["O", 0.6602, 0.8654, 0.1625], ["O", 0.4657, 0.8553, 0.0217], ["Pr", 0.1069, 0.2938, 0.2968], ["O", 0.0884, 0.1654, 0.802], ["Al", 0.5042, 0.8736, 0.7036], ["O", 0.567, 0.7343, 0.3729], ["Al", 0.6144, 0.3593, 0.8924], ["Al", 0.8007, 0.8138, 0.1892], ["Pr", 0.0102, 0.8463, 0.0235], ["Al", 0.5028, 0.101, 0.8674], ["O", 0.2354, 0.9249, 0.5117], ["O", 0.0447, 0.2957, 0.0892], ["O", 0.2248, 0.2897, 0.5954], ["O", 0.8841, 0.9584, 0.8746], ["Al", 0.8892, 0.9328, 0.5631], ["O", 0.0644, 0.0499, 0.0234], ["O", 0.8914, 0.9377, 0.1787], ["Pr", 0.5686, 0.0487, 0.1874], ["Pr", 0.2094, 0.1945, 0.9973], ["O", 0.8916, 0.1783, 0.9082]]}, "run_times": ["r²SCAN and HSE06 on the channel's crystal in our DFT code (4 atoms): 11 s on 16 vCPUs (Intel Xeon).", "melt, quench and vibrations of the glass with PET-MAD, 6 runs (105 atoms): 2,364 to 2,852 s each on 4 vCPUs (AMD EPYC).", "r²SCAN relaxation of the glass in our DFT code, 6 runs (105 atoms): 169 to 544 s each on 16 vCPUs (AMD EPYC, Intel Xeon).", "levels of the glass in our DFT code, once with HSE06 and twice with dielectric-dependent PBE0, 6 runs (105 atoms): 219 to 388 s each on 16 vCPUs (AMD EPYC, Intel Xeon).", "melt and quench of the insulator on the channel with PET-MAD, 10 runs (287 atoms): 697 to 2,554 s each on 16 vCPUs (AMD EPYC, Intel Xeon).", "r²SCAN relaxation of the stack in our DFT code, 10 runs (377 atoms): 409 to 869 s each on 16 vCPUs (AMD EPYC)."]}